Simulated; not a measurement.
{"title": "Co-reactant's ligand exchange, on amorphous SiO₂ with 4.1 OH per nm²: first SiH(NMe₂)₃ binds at O–H and loses NMe₂ as HNMe₂; then the grafted group loses NMe₂ as HNMe₂ to another O–H; and in this step H₂O replaces the grafted group's NMe₂ with OH, releasing HNMe₂", "sort": "co-reactant's ligand exchange", "process": "Steps of this sort occur in a co-reactant's half-cycle of atomic layer deposition. These molecules and this surface are one of many combinations that were calculated for comparison, and need not be a working process.", "equation": "(O)₂SiH(NMe₂)* + H₂O → (O)₂SiH(OH)* + HNMe₂", "notation": "A star marks what is bound to the surface. The atoms before a grafted atom count the surface's hydrogens that its ligands have taken, and it may be bonded to more. NMe₂ is dimethylamido.", "surface": "amorphous SiO₂ with 4.1 OH per nm², carrying the product of O–H* + SiH(NMe₂)₃ → O–SiH(NMe₂)₂* + HNMe₂, and then of O–H* + O–SiH(NMe₂)₂* → (O)₂SiH(NMe₂)* + HNMe₂. Its Si atom is bonded to two O of the face's own", "molecules": ["SiH(NMe₂)₃, tris(dimethylamino)silane (3DMAS)", "H₂O, water", "HNMe₂, dimethylamine"], "series": [{"series": "on amorphous SiO₂ with 4.1 OH per nm²: first SiHL₃ binds at O–H and loses L as HL; then the grafted group loses L as HL to another O–H; and in this step H₂O replaces the grafted group's L with OH, releasing HL", "what_changes": "the ligand L", "here": "NMe₂"}, {"series": "on amorphous SiO₂ with 4.1 OH per nm²: H₂O replaces one NMe₂ of grafted SiH(NMe₂)₃", "what_changes": "the number of ligands lost to the surface before", "here": 2}], "method": {"slab": "The slab was cut from a glass that the learned potential PET-MAD-S 1.6 quenched from the melt, and that r²SCAN+rVV10 relaxed to zero stress. Its lower part is held, and the cut bonds there are capped with H or OH. That potential chose which silanols to condense, and annealed the top, and r²SCAN+rVV10 then chose among several forms. This is one patch of 1.5 nm² of one glass, whose sites differ from each other and from other patches'. It has strained small rings, and hollows about 5 Å deep. The first exchange was kept to silanols with another Si's within 3.2 Å, so that a second is in reach. For this record DFT relaxed all but the 34 held atoms of the slab's 110 (Si₃₀C₂H₁₇NO₆₀), in a periodic cell of 12.05 by 12.04 Å at 91° (1.45 nm²) that is 27.5 Å high. Any DFT that went into making the slab beforehand, as for its lattice constants, was done in our DFT code, another plane-wave PAW code.", "dft": "Plane-wave PAW DFT in VASP 6.6.1, with a cutoff of 500 eV, the Γ point alone, Gaussian smearing of 0.01 eV and a dipole correction. Each gas is one molecule in a box, at the same cutoff. The PAW datasets are VASP's C_GW_new, H_GW, N_GW_new, O_GW_new and Si, whose projectors are applied in real space on slabs. Structures were converged on r²SCAN+rVV10's own forces, to 0.03 eV/Å unless a doubt says otherwise, by our optimiser, in which a learned potential only chooses the next point. Each energy is then a single point from a fresh start, with its total moment held at a whole number. Where a closed shell on a slab had orbitals that polarise easily, or a narrow gap, a start with opposed moments was tried too, and a triplet if that won, if the gap was narrow or, in r²SCAN+rVV10, if one atom had filled and empty levels close together. A molecule with a small gap was tried at other total moments. Other methods began from r²SCAN+rVV10's moments, and on a slab kept an open shell's total. The lowest state is given, and that search can miss a lower one. The values in HSE06-D3(BJ), rev-vdW-DF2 and RPBE are such single points on r²SCAN+rVV10's structures, and not those methods' own minima or saddles. RPBE has no dispersion term, so can put a state that dispersion binds, as it does a large adsorbed molecule, far too high. Short launches in RPBE start each run, seed its spins, and print the charges of r²SCAN+rVV10's orbitals, which they then hold still. Their energies and forces, of which VASP can warn, aren't used.", "search": "Paths were searched with the potential PET-MAD (PET-MAD-S 1.6, learned from r²SCAN without spin), with D3(BJ) added. From 3 choices of reacting atoms it relaxed 220 poses with the bonds half made, tried to climb from 32 of them to saddles, and drove the bonds from 20 other starts, and found 44 paths, repeats included. The choices were of these sorts: at the grafted Si, with the molecule's hydrogen going straight to the NMe₂; at the grafted Si, with the molecule's proton passed on by an OH bonded to one Si. A second learned potential made 145 further searches for saddles and relaxed 200 poses of the adsorbed gas. 5 of the lowest paths were then tried in DFT. The record gives one that runs downhill from the gas if there is one, and otherwise the lowest, preferring those without side reactions. Each saddle has a negative curvature in DFT, and was followed down on both sides. A lower path, or another reaction altogether, may exist. Any barrier between the gas and the path's start wasn't searched for in DFT.", "clusters": "A value “on a cluster” is the slab's in HSE06-D3(BJ), plus the named method's less HSE06-D3(BJ)'s on C2H11NO3Si, which is cut from each structure around the reacting atoms, with H on its 2 cut bonds. A gas is its own cluster. Those runs are PySCF's, all-electron and scalar-relativistic (X2C), with density fitting and no counterpoise correction. The functionals are in x2c-TZVPPall with added diffuse functions, and the VV10 and rVV10 terms are evaluated on densities that were converged without them. CCSD(T) is on restricted Hartree–Fock orbitals in x2c-TZVPPall, with a frozen core, and without the empty natural orbitals that MP2 and HSE06 hardly fill. MP2 adds those orbitals and the step to x2c-QZVPPall with diffuse functions, without extrapolating. Whatever the cluster leaves out, such as most of a molecule's binding by dispersion, stays the hybrid's. As a test of the cut, the change from r²SCAN+rVV10 to HSE06-D3(BJ) in the barrier differs by 0.02 eV between cluster and slab, or 2% of that value. In six other cases, ωB97M-V's values on a cluster lay a mean 0.07 eV (6%) from its values on the whole slab in our DFT code, mostly binding more, and 0.19 eV (25%) for one adsorption.", "zero_point_terms": "They are harmonic, from the vibrations of 16 atoms at and around the reacting bonds, with all the others held. Each is for r²SCAN+rVV10's own states, and needn't suit a method whose value is between others. DFT's are from central differences of 0.03 Å, which soften the turning of an X–H, so that a free H₂'s or HF's reads up to about 200i cm⁻¹. "}, "known_errors": ["This sort of step missed our check against measurements. Against 4 measured apparent activation energies, of silanes with silica's OH and of water with Al–CH₃, with zero-point terms added, r²SCAN+rVV10 was off by 0.27 eV on average (31% of their mean size), and too low in 2. On the same structures the error was 0.26 eV (30%) in HSE06-D3(BJ), 0.28 eV (33%) in rev-vdW-DF2, 0.48 eV (56%) in RPBE. Of 5 differences over 0.3 eV between those cases, r²SCAN+rVV10 had the right sign in 3, and was off by 0.45 eV (55%) on average. One reference was measured in supercritical CO₂, and one is our slope through two measured rates. No barrier of a metal precursor, or on a nitride, was checked. As a rough test of energies, one molecule's ligand exchanges in r²SCAN+rVV10 released this share of a whole cycle's measured heat, which includes the film's condensation: 72% for Al₂O₃. These checks, and any counts of repeated searches, are from calculations in our DFT code, another code. On our DFT code's structures for 81 cases, VASP's barriers and energies differed from that code's by a mean 0.016 eV in r²SCAN+rVV10 (1.4% of their mean size), by 0.009 eV or less in HSE06-D3(BJ) and RPBE (under 1%), and by 0.031 eV in rev-vdW-DF2 (3%). In the 38 quickest of 64 cases that were repeated whole, r²SCAN+rVV10's values differed by a median 0.013 eV (1%). But three of those searches ended with another path or site, and had values up to fourfold, or 1.5 eV, apart.", "In 97 random steps of this kind, searched with one potential, a second search with twice the tries found a path more than 0.1 eV lower, or one with no barrier, in 16, where barriers averaged 0.9 eV. Three slower ones hadn't ended, and neither search can find a mechanism that wasn't among its routes.", "In our DFT code, a finer k-mesh moved barriers and reaction energies by under 0.01 eV on average (under 1%), and by 0.17 eV at most.", "Energies are electronic ones, extrapolated to no smearing, with no zero-point, thermal or entropy terms and no spin–orbit coupling. They hold for this slab and coverage, and the slab's size wasn't varied for this case."], "reacting_bonds": {"site_and_mechanism": "at the grafted Si, with the molecule's hydrogen going straight to the NMe₂", "bonds_to_form": ["H112–N103", "Si100–O111"], "bonds_to_break": ["O111–H112"], "bonds_free_to_break_or_stay": ["Si100–N103"]}, "outcome": "One saddle was found on the path. The path's largest rise is from the path's end to the products apart.", "values": [{"quantity": "barrier", "definition": "The energy of the saddle less that of the path's start.", "eV": {"r²SCAN+rVV10": 0.7, "CCSD(T) on a cluster": 0.85, "HSE06-D3(BJ)": 0.76, "rev-vdW-DF2": 0.64, "RPBE": 0.79, "ωB97M-V on a cluster": 0.8}, "agreement": "The slab's 3 methods with dispersion span 0.12 eV, or 17% of r²SCAN+rVV10's value.", "zero_point_term_to_add_eV": {"r²SCAN+rVV10": -0.08}}, {"quantity": "saddle's energy from the gas", "definition": "The energy of the saddle less that of the reactants apart. It's negative where the saddle lies below the gas's level.", "eV": {"r²SCAN+rVV10": 0.1, "CCSD(T) on a cluster": 0.33, "HSE06-D3(BJ)": 0.24, "rev-vdW-DF2": 0.11, "RPBE": 0.7, "ωB97M-V on a cluster": 0.27}, "agreement": "The slab's 3 methods with dispersion agree on the sign, and span 0.14 eV. RPBE, without dispersion, has the same sign as r²SCAN+rVV10.", "zero_point_term_to_add_eV": {"r²SCAN+rVV10": 0.03}}, {"quantity": "reverse barrier", "definition": "The energy of the saddle less that of the path's end.", "eV": {"r²SCAN+rVV10": 1.23, "CCSD(T) on a cluster": 1.3, "HSE06-D3(BJ)": 1.24, "rev-vdW-DF2": 1.14, "RPBE": 1.36, "ωB97M-V on a cluster": 1.22}, "agreement": "The slab's 3 methods with dispersion span 0.10 eV, or 8% of r²SCAN+rVV10's value.", "zero_point_term_to_add_eV": {"r²SCAN+rVV10": -0.09}}, {"quantity": "largest rise", "definition": "Each method's own largest rise from one state to a later one, between the reactants and the products, among the states that it calculated. In r²SCAN+rVV10 it's from the path's end to the products apart.", "eV": {"r²SCAN+rVV10": 0.74, "CCSD(T) on a cluster": 0.85, "HSE06-D3(BJ)": 0.76, "rev-vdW-DF2": 0.74, "RPBE": 0.79, "ωB97M-V on a cluster": 0.8}, "agreement": "The slab's 3 methods with dispersion span 0.02 eV, or 3% of r²SCAN+rVV10's value.", "zero_point_term_to_add_eV": {"r²SCAN+rVV10": -0.04}}, {"quantity": "adsorption energy", "definition": "The energy of the path's start less that of the reactants apart. It's negative where the gas binds, before it reacts. Only places near the reacting sites were searched.", "eV": {"r²SCAN+rVV10": -0.59, "CCSD(T) on a cluster": -0.51, "HSE06-D3(BJ)": -0.52, "rev-vdW-DF2": -0.53, "RPBE": -0.08, "ωB97M-V on a cluster": -0.53}, "agreement": "The slab's 3 methods with dispersion agree on the sign, and span 0.07 eV, or 12% of r²SCAN+rVV10's value. RPBE, without dispersion, has the same sign as r²SCAN+rVV10.", "zero_point_term_to_add_eV": {"r²SCAN+rVV10": 0.11}}, {"quantity": "reaction energy", "definition": "The energy of the products apart less that of the reactants apart. It's negative where the step releases energy. The surface after was relaxed from this path's end, and may not be in its lowest form.", "eV": {"r²SCAN+rVV10": -0.39, "CCSD(T) on a cluster": -0.31, "HSE06-D3(BJ)": -0.28, "rev-vdW-DF2": -0.29, "RPBE": -0.29, "ωB97M-V on a cluster": -0.3}, "agreement": "The slab's 3 methods with dispersion agree on the sign, and span 0.11 eV, or 28% of r²SCAN+rVV10's value. RPBE, without dispersion, has the same sign as r²SCAN+rVV10.", "zero_point_term_to_add_eV": {"r²SCAN+rVV10": 0.09}}, {"quantity": "reaction energy to the lowest product found", "definition": "The same equation's energy, to the lowest product found, which DFT relaxed from a like state that this or another case had reached on the same face. This case's series take this value. In it O94 is bonded to H112 and Si72; Si100 is bonded to H101, O111, O99 and O96; O111 is bonded to H113 and Si100; H112 is bonded to O94.", "eV": {"r²SCAN+rVV10": -0.62, "HSE06-D3(BJ)": -0.52, "rev-vdW-DF2": -0.54, "RPBE": -0.66}, "agreement": "The slab's 3 methods with dispersion agree on the sign, and span 0.10 eV, or 16% of r²SCAN+rVV10's value. RPBE, without dispersion, has the same sign as r²SCAN+rVV10."}, {"quantity": "reaction energy before anything leaves", "definition": "The energy of the path's end less that of the reactants apart.", "eV": {"r²SCAN+rVV10": -1.13, "CCSD(T) on a cluster": -0.96, "HSE06-D3(BJ)": -1.0, "rev-vdW-DF2": -1.03, "RPBE": -0.66, "ωB97M-V on a cluster": -0.94}, "agreement": "The slab's 3 methods with dispersion agree on the sign, and span 0.13 eV, or 12% of r²SCAN+rVV10's value. RPBE, without dispersion, has the same sign as r²SCAN+rVV10.", "zero_point_term_to_add_eV": {"r²SCAN+rVV10": 0.12}}, {"quantity": "desorption energy of what leaves", "definition": "The energy of the products apart less that of the path's end. It includes the surface's relaxation afterwards, and no barrier to it was searched for.", "eV": {"r²SCAN+rVV10": 0.74, "CCSD(T) on a cluster": 0.65, "HSE06-D3(BJ)": 0.72, "rev-vdW-DF2": 0.74, "RPBE": 0.37, "ωB97M-V on a cluster": 0.65}, "agreement": "The slab's 3 methods with dispersion agree on the sign, and span 0.02 eV, or 3% of r²SCAN+rVV10's value. RPBE, without dispersion, has the same sign as r²SCAN+rVV10.", "zero_point_term_to_add_eV": {"r²SCAN+rVV10": -0.04}}], "rate_constants": {"about": "log₁₀ of rates in s⁻¹ over one saddle at one site, by harmonic transition-state theory. Each takes its method's energies, and r²SCAN+rVV10's quantum vibrations of the atoms that the zero-point terms cover, with those under 50 cm⁻¹ raised to that. The spread is that of the methods with dispersion. It isn't the whole error, since tunnelling, other paths, anharmonic motion and the other atoms' entropy are left out. None is given where a barrier is too low for the theory, or from a molecule that the method binds by under 3kT. They haven't been checked against measurements, and aren't rates of growth or etching.", "tables": [{"of": "From the gas over the saddle. It's for a free site and an ideal gas at 1 Torr, and holds while adsorbed molecules mostly desorb again. None is given where they would mostly fill the site.", "rates": [{"celsius": 100, "log10_per_second": {"r²SCAN+rVV10": -0.2, "CCSD(T) on a cluster": -3.3, "HSE06-D3(BJ)": -2.0, "rev-vdW-DF2": -0.2, "RPBE": -8.3, "ωB97M-V on a cluster": -2.5}, "spread_in_decades": 3.1}, {"celsius": 200, "log10_per_second": {"r²SCAN+rVV10": 0.1, "CCSD(T) on a cluster": -2.3, "HSE06-D3(BJ)": -1.3, "rev-vdW-DF2": 0.1, "RPBE": -6.3, "ωB97M-V on a cluster": -1.7}, "spread_in_decades": 2.4}, {"celsius": 300, "log10_per_second": {"r²SCAN+rVV10": 0.3, "CCSD(T) on a cluster": -1.7, "HSE06-D3(BJ)": -0.8, "rev-vdW-DF2": 0.3, "RPBE": -4.9, "ωB97M-V on a cluster": -1.2}, "spread_in_decades": 2.0}, {"celsius": 400, "log10_per_second": {"r²SCAN+rVV10": 0.5, "CCSD(T) on a cluster": -1.2, "HSE06-D3(BJ)": -0.5, "rev-vdW-DF2": 0.5, "RPBE": -4.0, "ωB97M-V on a cluster": -0.8}, "spread_in_decades": 1.7}]}, {"of": "From the path's start over the saddle. The molecule can desorb instead, so this doesn't rank gases by how readily they react.", "rates": [{"celsius": 100, "log10_per_second": {"r²SCAN+rVV10": 3.6, "CCSD(T) on a cluster": 1.6, "HSE06-D3(BJ)": 2.8, "rev-vdW-DF2": 4.3, "RPBE": null, "ωB97M-V on a cluster": 2.2}, "spread_in_decades": 2.7}, {"celsius": 200, "log10_per_second": {"r²SCAN+rVV10": 5.3, "CCSD(T) on a cluster": 3.8, "HSE06-D3(BJ)": 4.7, "rev-vdW-DF2": 5.9, "RPBE": null, "ωB97M-V on a cluster": 4.3}, "spread_in_decades": 2.1}, {"celsius": 300, "log10_per_second": {"r²SCAN+rVV10": 6.5, "CCSD(T) on a cluster": 5.2, "HSE06-D3(BJ)": 6.0, "rev-vdW-DF2": 7.0, "RPBE": null, "ωB97M-V on a cluster": 5.6}, "spread_in_decades": 1.8}, {"celsius": 400, "log10_per_second": {"r²SCAN+rVV10": 7.3, "CCSD(T) on a cluster": 6.2, "HSE06-D3(BJ)": 6.8, "rev-vdW-DF2": 7.7, "RPBE": null, "ωB97M-V on a cluster": 6.5}, "spread_in_decades": 1.5}]}, {"of": "Backwards from the path's end over the saddle. The molecule can desorb instead, so this doesn't rank gases by how readily they react.", "rates": [{"celsius": 100, "log10_per_second": {"r²SCAN+rVV10": -3.5, "CCSD(T) on a cluster": -4.4, "HSE06-D3(BJ)": -3.6, "rev-vdW-DF2": -2.3, "RPBE": -5.3, "ωB97M-V on a cluster": -3.3}, "spread_in_decades": 2.1}, {"celsius": 200, "log10_per_second": {"r²SCAN+rVV10": -0.1, "CCSD(T) on a cluster": -0.9, "HSE06-D3(BJ)": -0.3, "rev-vdW-DF2": 0.8, "RPBE": -1.6, "ωB97M-V on a cluster": 0.0}, "spread_in_decades": 1.7}, {"celsius": 300, "log10_per_second": {"r²SCAN+rVV10": 2.0, "CCSD(T) on a cluster": 1.4, "HSE06-D3(BJ)": 1.9, "rev-vdW-DF2": 2.8, "RPBE": 0.9, "ωB97M-V on a cluster": 2.1}, "spread_in_decades": 1.4}, {"celsius": 400, "log10_per_second": {"r²SCAN+rVV10": 3.6, "CCSD(T) on a cluster": 3.1, "HSE06-D3(BJ)": 3.5, "rev-vdW-DF2": 4.2, "RPBE": 2.6, "ωB97M-V on a cluster": 3.7}, "spread_in_decades": 1.1}]}]}, "notes": ["Where two minima follow each other on the path, the saddle between them wasn't located. They can differ in conformation or in bonding.", "HSE06-D3(BJ)'s exact exchange is on VASP's coarser grid (PRECFOCK = Fast). "], "states": {"about": "All of these are r²SCAN+rVV10's, unless a key names another method. An atom's number is its place in the cell, and a bonded neighbour is any atom within about 1.3 times the sum of the covalent radii, which at a saddle can be a mere contact. Energies count from the surface before the step, with any arriving gas far away. An imaginary wavenumber is from DFT's curvature along a direction that the optimiser's model gave, so its size is roughly a lower limit. Stiff vibrations are the harmonic ones above 1300 cm⁻¹, of the atoms around the reacting bonds alone. A slab's gap and edges are those of the whole thin slab at its k-points, surface states and underside included, so they aren't the material's own. Where a molecule has no bound empty level, its LUMO is a state of its box. The dipole is the whole cell's, and is positive where its positive end is on top. Bader's charges are from VASP's smooth valence density, in basins that critic2 found, and in tests lay up to 0.23 e from those of our DFT code (about 6% of Si's, and 10% of H's). ", "in_order": [{"state": "the surface before the step", "is": "a minimum", "lengths_Å": {"Si100–N103": 1.68}, "bonded_neighbours_Å": {"Si100": "H101 1.47, O99 1.64, O96 1.66, N103 1.68", "N103": "C104 1.45, C102 1.45, Si100 1.68"}, "bader_charges_e": {"Si100": 3.07, "N103": -1.6}, "gap_eV": {"r²SCAN+rVV10": 4.3, "HSE06-D3(BJ)": 5.21}, "band_edges_from_the_vacuum_eV": {"r²SCAN+rVV10": {"highest_filled": -5.88, "lowest_empty": -1.58}, "HSE06-D3(BJ)": {"highest_filled": -6.59, "lowest_empty": -1.38}}, "dipole_e_Å": -0.26}, {"state": "the arriving gas", "is": "a molecule of H₂O", "lengths_Å": {"O111–H112": 0.96}, "stiff_vibrations_per_cm": [1629, 3778, 3882], "bonded_neighbours_Å": {"O111": "H112 0.96, H113 0.96", "H112": "O111 0.96"}, "bader_charges_e": {"O111": -1.25, "H112": 0.62}, "homo_lumo_gap_eV": {"r²SCAN+rVV10": 7.19, "HSE06-D3(BJ)": 7.95}}, {"state": "the path's start", "is": "a minimum", "energy_eV": -0.59, "lengths_Å": {"H112–N103": 2.01, "Si100–O111": 3.2, "O111–H112": 0.98, "Si100–N103": 1.7}, "bonded_neighbours_Å": {"Si100": "H101 1.46, O99 1.64, O96 1.65, N103 1.70", "N103": "C102 1.46, C104 1.46, Si100 1.70", "O111": "H113 0.96, H112 0.98", "H112": "O111 0.98"}, "bader_charges_e": {"Si100": 3.05, "N103": -1.59, "O111": -1.26, "H112": 0.64, "sum over the atoms from the gas": 0.0}, "gap_eV": {"r²SCAN+rVV10": 4.71, "HSE06-D3(BJ)": 5.62}, "dipole_e_Å": -0.27}, {"state": "the saddle", "is": "a saddle", "energy_eV": 0.1, "lengths_Å": {"H112–N103": 1.25, "Si100–O111": 2.22, "O111–H112": 1.26, "Si100–N103": 1.81}, "angles_deg": {"O111–H112–N103": 140, "Si100–N103–H112": 82, "H112–O111–Si100": 66, "N103–Si100–O111": 71}, "imaginary_wavenumber_per_cm": 965, "bonded_neighbours_Å": {"Si100": "H101 1.45, O99 1.63, O96 1.69, O111 2.22, N103 1.81", "N103": "H112 1.25, C102 1.47, C104 1.47, Si100 1.81", "O111": "H113 0.96, H112 1.26, Si100 2.22", "H112": "N103 1.25, O111 1.26"}, "bader_charges_e": {"Si100": 3.04, "N103": -1.47, "O111": -1.32, "H112": 0.56}, "gap_eV": {"r²SCAN+rVV10": 5.54, "HSE06-D3(BJ)": 6.49}, "dipole_e_Å": 0.05}, {"state": "intermediate 1", "is": "a minimum", "energy_eV": -0.61, "lengths_Å": {"H112–N103": 1.02, "Si100–O111": 1.75, "O111–H112": 2.18, "Si100–N103": 1.95}, "bonded_neighbours_Å": {"Si100": "H101 1.46, O99 1.65, O111 1.75, O96 1.77, N103 1.95", "N103": "H112 1.02, C102 1.48, C104 1.49, Si100 1.95", "O111": "H113 0.96, Si100 1.75", "H112": "N103 1.02"}, "bader_charges_e": {"Si100": 3.08, "N103": -1.32, "O111": -1.44, "H112": 0.47}, "gap_eV": {"r²SCAN+rVV10": 5.92, "HSE06-D3(BJ)": 6.76}, "dipole_e_Å": 0.46}, {"state": "the path's end", "is": "a minimum", "energy_eV": -1.13, "lengths_Å": {"H112–N103": 1.02, "Si100–O111": 1.59, "O111–H112": 2.98, "Si100–N103": 3.75}, "bonded_neighbours_Å": {"Si100": "H101 1.46, O111 1.59, O99 1.64, O96 1.67", "N103": "H112 1.02, C104 1.47, C102 1.47", "O111": "H113 1.07, Si100 1.59", "H112": "N103 1.02"}, "bader_charges_e": {"Si100": 3.08, "N103": -1.14, "O111": -1.52, "H112": 0.41}, "gap_eV": {"r²SCAN+rVV10": 5.55, "HSE06-D3(BJ)": 6.46}, "dipole_e_Å": 0.2}, {"state": "the surface after the step", "is": "a minimum", "lengths_Å": {"Si100–O111": 1.62}, "stiff_vibrations_per_cm": [2363, 3735], "bonded_neighbours_Å": {"Si100": "H101 1.46, O111 1.62, O99 1.63, O96 1.65", "O111": "H113 0.97, Si100 1.62"}, "bader_charges_e": {"Si100": 3.08, "O111": -1.48}, "gap_eV": {"r²SCAN+rVV10": 6.46, "HSE06-D3(BJ)": 7.45}, "band_edges_from_the_vacuum_eV": {"r²SCAN+rVV10": {"highest_filled": -8.51, "lowest_empty": -2.05}, "HSE06-D3(BJ)": {"highest_filled": -9.33, "lowest_empty": -1.88}}, "dipole_e_Å": -0.67}, {"state": "the leaving gas", "is": "a molecule of C₂H₇N", "lengths_Å": {"H112–N103": 1.01}, "bonded_neighbours_Å": {"N103": "H112 1.01, C102 1.45, C104 1.45", "H112": "N103 1.01"}, "bader_charges_e": {"N103": -1.14, "H112": 0.39}, "homo_lumo_gap_eV": {"r²SCAN+rVV10": 5.13, "HSE06-D3(BJ)": 5.61}}]}, "structures": {"about": "Positions in Å of the reacting groups and the atoms that hold them, with the vacuum along +z. The slab is periodic in its plane, so two bonded atoms may be printed a cell apart. The minima and saddles are r²SCAN+rVV10's.", "the path's start": "O96 8.48 5.21 15.64; O99 11.09 5.44 15.81; Si100 9.84 4.43 16.15; H101 9.99 3.19 15.39; C102 9.91 5.17 18.78; N103 9.94 4.08 17.81; C104 9.47 2.81 18.37; H105 10.30 6.09 18.33; H106 10.54 4.93 19.64; H107 8.89 5.37 19.14; H108 10.10 2.53 19.23; H109 9.55 2.01 17.62; H110 8.43 2.87 18.69; O111 12.46 2.78 17.00; H112 11.78 3.35 17.42; H113 12.98 3.38 16.45", "the saddle": "O96 8.54 5.18 15.65; O99 11.14 5.39 15.73; Si100 9.94 4.38 16.17; H101 9.75 3.11 15.49; C102 9.76 5.84 18.50; N103 9.78 4.47 17.97; C104 8.74 3.63 18.60; H105 10.61 6.41 18.10; H106 9.85 5.81 19.59; H107 8.83 6.35 18.23; H108 8.92 3.61 19.68; H109 8.80 2.62 18.21; H110 7.74 4.02 18.41; O111 11.53 3.15 17.11; H112 10.85 3.83 17.92; H113 12.41 3.51 16.98", "the path's end": "O96 8.55 5.14 15.63; O99 11.15 5.48 15.85; Si100 10.00 4.32 15.79; H101 10.17 3.58 14.54; C102 7.52 4.30 19.08; N103 8.60 3.31 19.12; C104 8.10 1.95 19.31; H105 7.94 5.29 18.88; H106 6.95 4.33 20.02; H107 6.84 4.04 18.27; H108 7.49 1.85 20.22; H109 8.94 1.25 19.36; H110 7.48 1.69 18.45; O111 10.07 3.33 17.03; H112 9.23 3.54 19.88; H113 9.43 3.35 17.89"}, "run_times": ["search for the lowest product with the learned potential PET-MAD and D3(BJ), 3 runs (113 to 130 atoms): 518 to 1,033 s each on 16 vCPUs (AMD EPYC, Intel Xeon).", "first guesses at the step's saddles with the learned potential PET-MAD and D3(BJ), 3 runs (113 to 130 atoms): 639 to 809 s each on 16 vCPUs (AMD EPYC).", "relaxations with a learned potential, and not DFT, 4 runs (103 to 120 atoms): 29 to 55 s each on one shared H100.", "checks of the proposed structures with the learned potential PET-MAD and D3(BJ), 4 runs (113 to 130 atoms): 95 to 229 s each on 8 vCPUs (AMD EPYC).", "search for the step's paths with the learned potential PET-MAD and D3(BJ) (113 atoms): 5,682 s on 16 vCPUs (AMD EPYC).", "searches for saddles and their ends with a learned potential, and not DFT, 3 runs (113 atoms): 18 to 234 s each on one shared H100.", "single points of a molecule or a capped cluster in HSE06-D3(BJ), ωB97M-V, r²SCAN+rVV10, in a triple-zeta basis, in PySCF, 8 runs (3 to 18 atoms): 15 to 118 s each on 8 vCPUs (AMD EPYC, Intel Xeon).", "CCSD(T) of a molecule or a capped cluster in a triple-zeta basis, with MP2 in a quadruple-zeta one, in PySCF, 4 runs (3 to 15 atoms): 9 to 151 s each on 8 vCPUs (AMD EPYC, Intel Xeon).", "CCSD(T) of a molecule or a capped cluster in a triple-zeta basis, with MP2 in a quadruple-zeta one, in PySCF, 4 runs (18 atoms): 231 to 260 s each on 16 vCPUs (AMD EPYC, Intel Xeon)."]}